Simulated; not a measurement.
{"formula": "La2MnRh4Ge3", "space_group": "P-4m2", "property": "plasma frequency and Fermi velocity", "method": {"name": "r²SCAN", "program": "The DFT code and BoltzTraP2 26.3.1", "known_error": "In our tests on 28 metals, its plasma frequencies missed the measured ones by 13% in the median and were mostly too high, most of all in the magnets Fe and FeSn, at 1.7 and 2.6 times the measured."}, "notes": ["BoltzTraP2 interpolated the bands from 2669 irreducible k-points. The sums over the Fermi surface are at 300 K, without spin–orbit coupling. The plasma frequency is Drude's, unscreened. All electrons are taken to have one mean free path λ, which isn't calculated. Correlations that make electrons heavier are left out.", "These are the figures of the magnetic order that is given, and can change much with that order.", "The remaining notes are on the crystal's structure and ground state.", "r²SCAN can give a metal moments that are too large, or that the real one lacks, and can choose the wrong order."], "values": {"plasma_frequency_eV": 2.2, "rms_fermi_velocity_1e5_m_per_s": 2.42, "resistivity_times_mean_free_path_1e-16_ohm_m2": 28.7, "lowest_plasma_frequency_eV": 1.7, "highest_plasma_frequency_eV": 2.41, "resistivity_times_mean_free_path_along_best_axis_1e-16_ohm_m2": 25.3, "resistivity_times_mean_free_path_along_worst_axis_1e-16_ohm_m2": 38.8}, "structure": {"cell": {"a": 4.224, "c": 10.419}, "sites": [["La", "2g", 0, 0.5, 0.2504], ["Mn", "1a", 0, 0, 0], ["Rh", "1c", 0.5, 0.5, 0.5], ["Rh", "1d", 0, 0, 0.5], ["Rh", "2g", 0, 0.5, 0.8672], ["Ge", "1b", 0.5, 0.5, 0], ["Ge", "2g", 0, 0.5, 0.6264]], "relaxed_in": "r²SCAN", "starting_structure": "a calculated one from the Alexandria database"}, "ground_state": {"method": "r²SCAN", "program": "dft", "energy_above_hull_meV_per_atom": 0, "magnetic_order": "antiferromagnetic"}, "notes_on_the_results": {"notes": ["The plasma frequency is 2.41 eV in the ab plane and 1.70 along c, with a root mean square of 2.20. On their own k-mesh, these sums have 0.59 states per eV and atom at the Fermi level.", "The resistivity times λ is 25.3 × 10⁻¹⁶ Ω m² in the ab plane and 38.8 along c, with a harmonic mean of 28.7."]}, "run_times": {"this_property": ["r²SCAN single point with band energies, 21 runs (20 atoms, 243 k-points, spin-polarised): from 53 s (bands at 30 k-points) to 5.3 min (bands at 333 k-points) on 16 vCPUs (AMD EPYC), summing to 70 min.", "BoltzTraP2, band interpolation and Boltzmann transport, 6 runs (20 atoms, 18 bands): from 4 s (30 irreducible k-points) to 75 s (2,669 irreducible k-points) on 4 vCPUs (AMD EPYC), summing to 1.8 min.", "Together these used 19 vCPU-hours."]}}